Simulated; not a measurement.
{"formula": "ZrO2", "space_group": "Pca2_1", "property": "core-level shift in X-ray photoemission", "of": {"line": "Zr 3d", "reference": "zirconium, in space group 194"}, "method": {"name": "r²SCAN without spin–orbit coupling, with a core electron taken out of one atom in a supercell of 48 atoms, and the valence electrons relaxed (ΔSCF). Our own script subtracts the reference crystal's result", "program": "VASP 6.6.1, with our DFT code and pydefect 0.10.1 for a charged supercell's images", "known_error": "In our tests on 16 lines of oxides with a gap, 11 shifts were 0.4 to 1.5 eV above the measured ones, by 1.1 on average, and the others, which were Ti's and those of the narrow-gap Bi₂O₂Se, were up to 0.8 below them."}, "notes": ["The hole leaves the supercell charged. The screening part includes a correction of +0.50 eV for its periodic images, with the electrons' permittivity of 4.9 to 5.2 that our DFT code gives in r²SCAN.", "Counted from the valence band's top, as the known error's measurements of such crystals are too, a shift tells as much of that top as of the atom's charge. Counted from the Fermi level, as most spectra are, the line would lie higher by up to that top's real distance from the conduction band. The top is r²SCAN's, whose error differs between kinds of state, so a small shift between two crystals with unlike tops may be the functional's.", "A positive shift is a higher binding energy than the reference's. The initial-state part is from the level's depth in the ground state, and the screening part is positive where the hole is screened less well than in the reference. Satellites, vibrations and surfaces are left out.", "The level's depth is from the crystal's own cell, and the screening part from two runs of the supercell with the same settings, with the hole and without. There the hole's atom is a species of its own, and the others may have softer PAW files.", "The reference was calculated at its measured structure.", "The remaining notes are on the crystal's structure and ground state.", "The gap in r²SCAN is typically 20 to 30% too narrow, by our tests."], "values": {"binding_energy_from_the_valence_band_top_eV": 179.69, "binding_energy_shift_eV": 0.89, "initial_state_part_eV": -1.19, "screening_part_eV": 2.08, "counted_from": "the valence band's top", "reference_counted_from": "the Fermi level"}, "structure": {"cell": {"a": 5.287, "b": 5.073, "c": 5.098}, "sites": [["Zr", "4a", 0.0306, 0.2336, 0], ["O", "4a", 0.1342, 0.4323, 0.3582], ["O", "4a", 0.2294, 0.9637, 0.7512]], "relaxed_in": "r²SCAN", "starting_structure": "a calculated one from the Materials Project"}, "ground_state": {"method": "r²SCAN", "program": "our DFT code", "energy_above_hull_meV_per_atom": 17, "magnetic_order": "none"}, "notes_on_the_results": {"notes": ["The remaining notes are on the crystal's structure and ground state.", "The crystal lies 17 meV per atom above another structure of this formula, a measured one (COD 2300296) in space group P2_1/c."]}, "run_times": {"this_property": ["Our DFT code, r²SCAN DFPT permittivity and Born charges with their ground state (12 atoms, 72 k-points, further k-points of its own for the field's response): 13 s on 16 vCPUs (Intel Xeon).", "pydefect, image-charge correction: 3 s on 4 vCPUs (Intel Xeon).", "Its runs, timed or not, include those on its reference."]}}